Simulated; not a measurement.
{"formula": "Cu6InAl", "space_group": "Pmm2", "property": "relaxed structure and formation energy", "method": {"name": "r²SCAN", "program": "dft", "known_error": "On alloys and other crystals with few anions or none in our tests, it missed measured formation enthalpies by 0.05 eV per atom and volumes by 1.5% on average. Its competing phases and elements may have used any of our builds. Put on one zero, their energies agreed within 0.13 meV per atom in nine of ten, but about one magnetic run in fifty ended in another state."}, "notes": ["A learned potential took the relaxation's first steps, and DFT finished it. No distortion of lower symmetry was looked for, except any that an order of spins or orbitals brings, so the crystal may be unstable against one.", "The hull is built from a list of measured and predicted phases of these elements, in the same method. Most of those were relaxed by a learned potential and then loosely by DFT, which in a few left the potential's cell as it was.", "In our tests the cohesive energies of 22 transition metals missed by 0.4 eV per atom on average, and a compound carries its elements' errors in proportion.", "The states at the Fermi level are averaged over about 0.1 eV.", "A label such as Cu1 counts that element's sites, in the structure's order.", "The formation energy is relative to fcc Cu, tetragonal In and fcc Al.", "Our list of phases has no other structure of this formula, so none was compared."], "structure": {"cell": {"a": 4.258, "b": 5.348, "c": 4.55}, "sites": [["Cu", "1a", 0, 0, 0], ["Cu", "1d", 0.5, 0.5, 0.3672], ["Cu", "2g", 0, 0.236, 0.5007], ["Cu", "2h", 0.5, 0.2352, 0.8291], ["In", "1b", 0, 0.5, 1], ["Al", "1c", 0.5, 0, 0.3315]], "relaxed_in": "r²SCAN", "before_relaxation": {"source": "a calculated one from the Alexandria database", "space_group": "Pmm2", "cell": {"a": 4.281, "b": 5.307, "c": 4.74}, "sites": [["Cu", "1a", 0, 0, 0], ["Cu", "1d", 0.5, 0.5, 0.3556], ["Cu", "2g", 0, 0.2378, 0.4989], ["Cu", "2h", 0.5, 0.2367, 0.8129], ["In", "1b", 0, 0.5, 0.9997], ["Al", "1c", 0.5, 0, 0.3155]]}}, "values": {"formation_energy_eV_per_atom": -0.089, "energy_above_hull_meV_per_atom": 29, "cohesive_energy_eV_per_atom": 3.76, "band_gap_eV": 0.0, "states_at_fermi_level_per_eV_per_atom": 0.31, "unenhanced_sommerfeld_coefficient_mJ_per_K2_per_mol_of_atoms": 0.72, "density_g_per_cm3": 8.38, "volume_Å3_per_atom": 12.95, "magnetic_order": "none", "dimensions_of_bonding": 3, "is_polar": true, "nearest_neighbours_Å": {"Cu–Cu": 2.52, "Cu–Al": 2.59, "Cu–In": 2.67}, "neighbours": {"Cu1": "8 Cu (4 at 2.59 and 4 at 2.60 Å), 2 Al at 2.61 Å and 2 In at 2.67 Å [anticuboctahedron]", "Cu2": "8 Cu (2 at 2.53, 4 at 2.63 and 2 at 2.83 Å), 2 Al at 2.68 Å and 2 In at 2.71 Å [anticuboctahedron]", "Cu3": "8 Cu at 2.52 to 2.82 Å, 2 Al at 2.59 Å and 2 In at 2.67 and 2.68 Å [anticuboctahedron]", "Cu4": "8 Cu at 2.52 to 2.83 Å, 2 Al at 2.59 and 2.61 Å and 2 In at 2.67 Å [anticuboctahedron]", "In": "12 Cu (8 at 2.67, 2 at 2.68 and 2 at 2.71 Å) [anticuboctahedron]", "Al": "12 Cu (6 at 2.59, 4 at 2.61 and 2 at 2.68 Å) [anticuboctahedron]"}, "shortest_distances_of_other_pairs_Å": {"In–Al": 3.74}, "lowest_mixture_of_other_formulas": [{"formula": "Cu5Al", "space_group": "P-62m", "share_of_atoms": 0.75, "formation_energy_eV_per_atom": -0.137, "structure_is_from": "Alexandria"}, {"formula": "CuIn", "space_group": "P6/mmm", "share_of_atoms": 0.25, "formation_energy_eV_per_atom": -0.061, "structure_is_from": "Alexandria"}], "energy_above_that_mixture_meV_per_atom": 29}, "notes_on_the_results": {"notes": ["The relaxed crystal is itself among the listed phases, one from Alexandria.", "No lower state came from starting with parallel spins."]}, "run_times": {"relaxation_and_ground_state": ["The learned potential PET-MAD, first guess at the structure, which DFT may not use (8 atoms): 13 s on 4 vCPUs (AMD EPYC).", "r²SCAN single point, 5 runs (8 atoms): from 12 s (300 k-points, light settings) to 30 s (864 k-points) on 4 vCPUs (AMD EPYC), summing to 89 s.", "r²SCAN relaxation, 2 runs (8 atoms): 11 s (360 k-points, 6 steps) and 20 s (864 k-points, 5 steps) on 16 vCPUs (AMD EPYC).", "r²SCAN single point with band energies (8 atoms, 420 k-points, bands at 360 k-points): 17 s on 16 vCPUs (AMD EPYC).", "Together these used 20 vCPU-minutes."]}}